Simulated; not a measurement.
{"formula": "BaZnPF", "space_group": "P4/nmm", "property": "quasiparticle band gap", "method": {"name": "G₀W₀ from r²SCAN with the DFT code's correction for the incomplete basis and the self-energy's off-diagonal terms, without phonons or spin–orbit coupling, but for the values that name the coupling", "program": "The DFT code, with the basis correction and the off-diagonal terms from", "known_error": "In our tests on 8 compounds of Zn, G₀W₀ from r²SCAN with the basis correction and the self-energy's diagonal alone missed 4 measured band gaps by 0.3 eV on average (by 11% in the median) and by 0.6 at worst, and was too wide in 3 and too narrow in 1. It lay from 0.13 eV below to 1.20 eV above the 4 measured optical gaps, which excitons can lower, and differed from them by 18% in the median. Spin–orbit coupling was included in those tests. This record also has the off-diagonal terms, which usually narrow the gaps of Zn's oxides. With them and with spin–orbit coupling, in 3 compounds of Zn, G₀W₀ from r²SCAN missed 3 measured band gaps by 0.2 eV on average (by 9% in the median) and by 0.3 at worst, and was too wide in 2 and too narrow in 1."}, "notes": ["For the gap with spin–orbit coupling, each band edge is moved as the coupling moves it in r²SCAN.", "Excitons absorb light below this gap: in our calculations on halides by 0.1 eV in a network with a narrow gap, as in PbI₂, and by 0.5 to 2.3 eV where the gap is wide or the complexes are separate, as in NaCl, LiF and Cs₂TiBr₆."], "caution": "Some of these results are doubtful; see the notes after them.", "structure": {"origin_choice": 2, "cell": {"a": 4.141, "c": 9.497}, "sites": [["Ba", "2c", 0.25, 0.25, 0.3312], ["Zn", "2a", 0.75, 0.25, 0], ["P", "2c", 0.25, 0.25, 0.8531], ["F", "2b", 0.75, 0.25, 0.5]], "relaxed_in": "r²SCAN", "starting_structure": "a measured one from the Crystallography Open Database"}, "values": {"band_gap_eV": 1.59, "gap_type": "direct, or nearly so", "valence_top_at": "Γ", "conduction_bottom_at": "Γ", "least_direct_gap_eV": 1.59, "numerical_error_eV": 0.25, "quasiparticle_weight_at_valence_top": 0.77, "quasiparticle_weight_at_conduction_bottom": 0.8, "gap_between_the_same_states_in_r²SCAN_eV": 0.72, "gap_between_the_same_states_with_bare_exchange_eV": 6.4, "band_gap_with_spin_orbit_eV": 1.57, "least_direct_gap_with_spin_orbit_eV": 1.57}, "ground_state": {"method": "r²SCAN", "program": "dft", "energy_above_hull_meV_per_atom": 0, "band_gap_eV": 0.72, "magnetic_order": "none"}, "notes_on_the_results": {"notes": ["Other k-points, in another valley or along a flat band, lie so near an edge in energy that whether the gap is direct is too close to tell. Taken at face value, the valence band is about as high at Z as at Γ.", "On 75 k-points, with the screening and the empty bands cut off at 100 eV, G₀W₀'s gap is an unconverged 1.49 eV between the two states that form the edges with the basis correction, but before the bands mix. Extrapolating the mesh, from 50 and 75 points, changes that by +0.02 eV. The DFT code's own correction for the incomplete basis, taken from two further runs on that finer mesh, one without it and one with it and with the program's own choice of bands and screening cutoff, changes it by +0.12 eV. The self-energy's off-diagonal terms, which let the bands mix, are from one more run on that mesh, and change the gap by −0.03 eV. The numerical error is about ±0.25 eV, mostly from the basis. The basis's share of that error isn't measured for this crystal, but is taken as 40% of the correction, and at least 0.25 eV. That of the mixing isn't estimated, and is left out.", "Where r²SCAN mixes Zn's filled 3d levels into the valence top, the off-diagonal terms can undo part of that and raise the top, though no second code has checked by how much.", "The weights Z, the gaps between the same states and any remark on the bands' order are for the states before they mix.", "The compact d levels of Zn converge very slowly with the basis in GW, so where they form a band edge, the gap rests on the DFT code's correction for that basis, and may be off by a few tenths of an eV. Its accuracy isn't established for Zn, where the error may be larger.", "The quasiparticle equation is linearised, but for the off-diagonal terms' effect, which is the difference between its roots with and without them. The weights Z are from the runs without the basis correction.", "The DFT code gives the quasiparticle levels and their correction for the basis, and our own scripts extrapolate them in k-points and interpolate them onto a denser mesh of k-points."]}, "run_times": {"this_property": ["G₀W₀@r²SCAN quasiparticle energies with their ground state, 2 runs (8 atoms, 404 bands, 100 eV screening cutoff): 29 s (50 k-points) and 35 s (75 k-points) on 4 vCPUs (AMD EPYC).", "r²SCAN single point with band energies (8 atoms, 128 k-points, bands at 16 k-points): 6 s on 4 vCPUs (AMD EPYC).", "G₀W₀@r²SCAN quasiparticle energies without the basis correction, with their ground state (8 atoms, 75 k-points, 404 bands, 100 eV screening cutoff): 65 s on 4 vCPUs (Intel Xeon).", "G₀W₀@r²SCAN quasiparticle energies with the basis correction, with their ground state (8 atoms, 75 k-points, 243 bands, 100 eV screening cutoff): 58 s on 4 vCPUs (Intel Xeon).", "G₀W₀@r²SCAN quasiparticle energies with the basis correction and off-diagonal terms, with their ground state (8 atoms, 75 k-points, 243 bands, 100 eV screening cutoff): 88 s on 4 vCPUs (Intel Xeon).", "r²SCAN+SOC single point with band energies (8 atoms, 100 k-points, with a search for the band edges over many further k-points): 7 s on 16 vCPUs (AMD EPYC).", "Together these used 21 vCPU-minutes."]}}